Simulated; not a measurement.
{"formula": "ZrFe4Ni", "space_group": "F-43m", "property": "electric field gradients and quadrupole couplings", "method": {"name": "r²SCAN", "program": "dft", "known_error": "In our tests on 74 crystals, none a known magnet or with a U, 83 quadrupole couplings lay typically 10% from the measured ones, but small ones can be far off, and in four salts with nearly degenerate d orbitals Fe's Mössbauer splittings were mostly 1.6 to 3 times too large."}, "notes": ["The gradients are for atoms at rest. Vzz is the tensor's principal value of largest size.", "The gradients are those of the magnetic state, whose order, uneven filling of the orbitals or slight distortion can give a site a gradient or an asymmetry that the structure's symmetry forbids. Where it makes a site's atoms differ, the largest is given.", "The remaining notes are on the crystal's structure and ground state.", "r²SCAN puts the magnetic metals Cr, Fe and Co too low in energy beside many of their compounds, so one that has been made can seem unstable, most of all where that element is among its competing phases.", "r²SCAN can give a metal moments that are too large, or that the real one lacks, and can choose the wrong order."], "values": {"sites": {"Zr": {"Vzz_1e21_V_per_m2": 0.0}, "Fe": {"Vzz_1e21_V_per_m2": -6.26, "asymmetry": 0.0, "Vzz_axis": "along ⟨111⟩"}, "Ni": {"Vzz_1e21_V_per_m2": 0.0}}}, "structure": {"cell": {"a": 6.834}, "sites": [["Zr", "4a", 0, 0, 0], ["Fe", "16e", 0.6247, 0.6247, 0.6247], ["Ni", "4c", 0.25, 0.25, 0.25]], "relaxed_in": "r²SCAN", "starting_structure": "a calculated one from the Alexandria database"}, "ground_state": {"method": "r²SCAN", "program": "dft", "energy_above_hull_meV_per_atom": 142, "magnetic_order": "ferrimagnetic"}, "notes_on_the_results": {"notes": ["Among the atoms of Fe, Vzz lies along 4 different directions.", "By Löwdin's projections, Fe's d orbitals hold 6.79 electrons, and dxy + dx²−y² − (dxz + dyz)/2 − dz² is −0.07, with z along the axis of Vzz. These counts move charge from anions to cations, so they compare only between sites with like neighbours, and to about 0.03 electron. A positive imbalance makes Vzz more positive, but uneven p orbitals, which aren't counted, often outweigh it."]}, "run_times": {"this_property": ["r²SCAN single point with electric field gradients (6 atoms, 17×17×17 k-mesh, spin-polarised): 48 s on 16 vCPUs (Intel Xeon).", "r²SCAN single point with electric field gradients (6 atoms, 13×13×13 k-mesh, spin-polarised): 68 s on 4 vCPUs (AMD EPYC).", "r²SCAN single point (6 atoms, 10×10×10 k-mesh, spin-polarised): 44 s on 4 vCPUs (AMD EPYC).", "Together these used 20 vCPU-minutes."]}}